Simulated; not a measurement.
{"formula": "Ag3ZrBr8", "space_group": "R-3m", "property": "plasma frequency and Fermi velocity", "method": {"name": "r²SCAN+rVV10", "program": "The DFT code and BoltzTraP2 26.3.1", "known_error": "In our tests on 28 metals, its plasma frequencies missed the measured ones by 13% in the median and were mostly too high, most of all in the magnets Fe and FeSn, at 1.7 and 2.6 times the measured."}, "notes": ["BoltzTraP2 interpolated the bands from 189 irreducible k-points. The sums over the Fermi surface are at 300 K, without spin–orbit coupling. The plasma frequency is Drude's, unscreened. All electrons are taken to have one mean free path λ, which isn't calculated. Correlations that make electrons heavier are left out.", "These are the figures of the magnetic order that is given, and can change much with that order.", "The remaining notes are on the crystal's structure and ground state.", "Without a U, r²SCAN+rVV10 can turn an insulating oxide or halide with moments into a metal.", "r²SCAN+rVV10 can give a metal moments that are too large, or that the real one lacks, and can choose the wrong order."], "caution": "The crystal's structure or ground state is in some doubt; see the notes after the results.", "structure": {"cell": {"a": 8.055, "c": 18.185}, "sites": [["Ag", "9d", 0.5, 0, 0.5], ["Zr", "3b", 0, 0, 0.5], ["Br", "6c", 0, 0, 0.2377], ["Br", "18h", 0.1516, 0.8484, 0.5873]], "relaxed_in": "r²SCAN+rVV10", "starting_structure": "a calculated one from the Alexandria database"}, "values": {"plasma_frequency_eV": 1.01, "rms_fermi_velocity_1e5_m_per_s": 1.53, "resistivity_times_mean_free_path_1e-16_ohm_m2": 79.5, "lowest_plasma_frequency_eV": 0.71, "highest_plasma_frequency_eV": 1.13, "resistivity_times_mean_free_path_along_best_axis_1e-16_ohm_m2": 64.1, "resistivity_times_mean_free_path_along_worst_axis_1e-16_ohm_m2": 153, "spin_polarisation_of_current_percent": -98}, "ground_state": {"method": "r²SCAN+rVV10", "program": "dft", "energy_above_hull_meV_per_atom": 27, "magnetic_order": "ferromagnetic", "kind_of_order_is_decided_in_this_method": false}, "notes_on_the_results": {"notes": ["The plasma frequency is 1.13 eV in the ab plane and 0.71 along c, with a root mean square of 1.01.", "The resistivity times λ is 64.1 × 10⁻¹⁶ Ω m² in the ab plane and 153 along c, with a harmonic mean of 79.5.", "The mean plasma frequency is 0.11 eV for the majority spin and 1.00 eV for the minority spin, which add in squares. In these sums the two spins have 0.02 and 0.45 states per eV and atom, with root-mean-square velocities of 0.72 and 1.56 × 10⁵ m/s. With one relaxation time, the current's spin polarisation is 98%, in favour of the minority spin.", "The remaining notes are on the crystal's structure and ground state.", "The magnetic order is undecided, since a rougher run with opposed spins, which are slight within the atomic spheres, ended near or below parallel spins and wasn't followed up.", "The ground state's Fermi level lies about 0.2 eV below a gap of about 1.9 eV, with 1 hole between them for every 12 atoms."]}, "run_times": {"this_property": ["r²SCAN+rVV10 single point with band energies, 5 runs (12 atoms, 7×7×7 k-mesh, spin-polarised): from 20 s (bands at 32 k-points) to 67 s (bands at 320 k-points) on 16 vCPUs, summing to 3.5 min.", "BoltzTraP2, band interpolation and Boltzmann transport, 3 runs (12 atoms, 12 bands): from 3 s (32 irreducible k-points) to 3 s (189 irreducible k-points) on 4 vCPUs (AMD EPYC), summing to 9 s.", "Together these used 56 vCPU-minutes."]}}